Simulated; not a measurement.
{"material": "amorphous SiO₂/largely crystalline HfO₂ with an oxide layer of 50% Ge and 50% Nb", "family": "dipole layers between amorphous silica and largely crystalline hafnia", "design": {"dopant": "Nb", "codopant": "Ge", "share": 50}, "added_cations_1e14_per_cm2": {"Ge": 3.63, "Nb": 3.63}, "method": "Learned potentials made this structure. NEP89 quenched the two films, and PET-MAD relaxed them, and then, with every mass set to 25 u, melted the middle of the stack at 5000 K, held it at 3200 K for 4.5 ps, cooled it to 1400 K in 9 ps and then to 100 K, and relaxed it. r²SCAN at 500 eV (PAW, Γ point, dipole correction) then relaxed it for up to 12 steps, towards 0.12 eV/Å. Atoms tagged 0 stayed where the potentials put them, and those tagged 2 moved as one body. The undoped stacks' and crystalline oxides' values were calculated beforehand in the DFT code, with the same PAW files. A threshold shift is the vacuum step of a blank, which is the same stack with a layer of HfO₂, less this stack's.", "check_against_measurements": "This method missed its check: for six elements, differences between mean shifts were 0.32 V off, where 0.25 was allowed and predicting no change gives 0.44. That supports a large change's direction, and not its size. The other quantities are unchecked. No measured shift was compared for Ge. No measured shift was compared for Nb.", "limits": "There is no silicon channel, gate metal or fixed charge, and the layer was put at the interface by hand. The potentials have no explicit long-range electrostatics. PET-MAD's energies favour large dipoles more than r²SCAN's do, so it probably exaggerates differences between layers. The slab's free faces can set its gap. The melt's height is fixed by an assumed volume for each oxide, which the added thickness mostly repeats.", "note": "This is one small glass. Its step scatters from glass to glass by 0.6 to 1.2 V, depending on the layer, so only the mean of many is a prediction. A state's shares are as the DFT code divides it among the atoms, and another division would give other shares.", "zero_of_the_shifts": "The blank only adds HfO₂ to HfO₂, which should shift nothing, yet its vacuum step lies 0.26 ± 0.05 V from that of the stack with no layer, for an unknown cause. So the zero of these shifts is unsure by about that much, and those from the blank were mostly more negative than the measured ones. This layer's mean shift is negative from the blank and positive from the stack with no layer, so the calculation doesn't show which way it moves a threshold.", "threshold_shift_of_all_cells_V": {"mean": -0.135, "standard_error": 0.064, "cells": 125, "mean_from_the_stack_with_no_layer": 0.124}, "r2SCAN": {"vacuum_step_hafnia_less_silica_eV": -2.016, "slab_gap_eV": 3.52, "highest_filled_state_shares": {"O": 0.95, "Si": 0.01, "Hf": 0.0, "Nb": 0.02, "Ge": 0.02}, "lowest_empty_state_shares": {"O": 0.34, "Si": 0.01, "Hf": 0.07, "Nb": 0.55, "Ge": 0.03}, "threshold_shift_V": 1.1, "largest_force_left_eV_per_angstrom": 0.057, "dopants": {"Ge": {"effective_coordination_number": 3.98, "oxygen_bond_angstrom": 1.753, "share_of_its_oxygens_on_Si": 0.27, "share_of_its_oxygens_on_Hf": 0.53}, "Nb": {"effective_coordination_number": 5.16, "oxygen_bond_angstrom": 1.948, "share_of_its_oxygens_on_Si": 0.36, "share_of_its_oxygens_on_Hf": 0.55}}, "Si_O_Si_bridges": 42, "oxygens_on_one_Si": 12, "O_O_bonds": 0}, "structure_from_the_learned_potentials": {"cell_angstrom": [10.5, 10.5, 30.0], "elements": "O O O O O O O O O O Si O O Si O Si O Si Si Si O O Si O Si Si O O O O O O O O O Si Si Si Si O O O O Si Si Si Si O O O O O O Si O Si Si Si O Si Si O O O Si O O O O O O O O O Hf O O Hf O O O O Hf Hf O Hf Hf O O O O O O O Hf Hf Hf O O O Hf O O O O Hf O O O O O Hf Hf O O O O Hf O O O Hf Hf O O Hf Hf O O O Hf O Hf O O Hf Hf O Hf O Hf O O O O O O O O O O O O O Nb O O O O Ge Ge Nb Nb O Ge Nb O O Ge O", "tags": "11111101011001100110110011000111111010000000110010101101010001010100000021221212222211112112111112211221111222121222221121212211222221111121221111111111111111111111111111", "positions_angstrom": [[1.965, 2.515, 11.601], [6.006, 6.08, 12.61], [8.972, 9.552, 10.767], [0.94, 0.107, 10.672], [9.531, 3.759, 13.479], [1.525, 4.028, 14.441], [4.453, 9.65, 6.993], [9.614, 1.172, 13.793], [8.537, 1.467, 6.545], [9.05, 6.78, 11.085], [4.88, 4.987, 12.106], [7.376, 3.233, 5.232], [0.946, 4.693, 7.234], [0.742, 3.069, 10.64], [5.863, 0.7, 11.012], [6.876, 3.673, 9.155], [5.668, 2.308, 6.757], [6.049, 2.048, 11.962], [5.25, 1.526, 14.73], [7.638, 4.477, 6.273], [7.778, 4.551, 10.236], [7.042, 2.104, 9.469], [7.037, 1.801, 6.017], [3.736, 7.984, 9.052], [9.159, 2.36, 12.737], [10.152, 10.173, 9.816], [4.227, 7.091, 6.646], [0.634, 2.072, 6.825], [2.06, 8.692, 7.127], [4.82, 7.076, 19.381], [0.051, 4.559, 10.744], [4.238, 5.774, 10.771], [7.591, 2.213, 12.428], [9.959, 2.22, 11.315], [10.109, 8.485, 12.843], [10.15, 5.696, 7.257], [0.645, 7.653, 13.752], [1.544, 3.213, 7.563], [5.978, 0.838, 9.404], [6.539, 0.26, 5.64], [0.088, 8.867, 8.959], [5.784, 6.479, 8.622], [7.687, 3.846, 7.771], [4.573, 2.698, 7.883], [6.046, 7.695, 12.36], [4.804, 7.004, 9.826], [0.469, 8.68, 7.377], [9.09, 5.178, 6.132], [5.668, 7.961, 10.801], [5.279, 3.87, 8.797], [7.527, 8.286, 12.6], [10.352, 9.984, 6.601], [10.019, 2.118, 16.665], [8.918, 8.257, 11.774], [9.738, 0.863, 8.732], [0.045, 4.665, 14.378], [5.798, 6.813, 7.015], [9.201, 5.39, 10.266], [4.536, 1.378, 8.839], [9.944, 0.983, 7.131], [3.575, 8.362, 7.463], [7.349, 3.677, 16.356], [6.461, 5.6, 6.186], [3.44, 10.214, 11.812], [6.073, 9.755, 6.856], [5.524, 3.564, 11.542], [9.519, 5.755, 8.751], [6.605, 8.215, 6.704], [3.15, 3.108, 7.222], [6.627, 10.364, 8.272], [1.504, 2.949, 9.151], [10.481, 7.232, 6.86], [4.617, 1.296, 22.951], [1.867, 0.326, 13.588], [1.114, 8.017, 24.34], [1.112, 9.271, 22.757], [9.786, 2.697, 20.991], [6.363, 5.432, 23.24], [9.971, 8.034, 20.621], [1.117, 6.546, 22.953], [6.363, 4.058, 24.71], [8.111, 9.273, 22.758], [9.864, 5.434, 23.24], [4.616, 2.765, 24.342], [8.753, 10.149, 16.208], [1.002, 3.998, 20.592], [9.734, 1.199, 19.572], [3.082, 7.963, 17.698], [8.114, 6.548, 22.95], [0.971, 2.544, 19.143], [3.24, 5.48, 16.493], [1.117, 4.02, 22.76], [6.381, 10.464, 21.149], [2.552, 7.826, 20.336], [1.178, 9.273, 20.596], [1.603, 1.549, 17.476], [6.039, 0.986, 19.42], [2.866, 1.618, 24.768], [2.864, 4.059, 24.719], [0.654, 10.397, 18.924], [9.952, 6.595, 19.243], [9.859, 1.619, 24.768], [2.866, 6.869, 24.768], [8.403, 2.562, 18.784], [6.498, 5.218, 20.891], [4.331, 8.817, 20.696], [2.995, 8.802, 15.515], [6.364, 9.309, 24.716], [8.115, 1.301, 22.942], [4.614, 6.548, 22.949], [0.417, 7.771, 17.948], [9.862, 0.183, 23.241], [4.663, 3.666, 20.518], [6.363, 6.867, 24.767], [9.864, 6.869, 24.766], [4.62, 9.272, 22.755], [4.611, 4.02, 22.759], [2.864, 0.183, 23.24], [6.211, 8.851, 16.241], [4.296, 1.947, 19.712], [1.113, 1.296, 22.957], [4.443, 9.487, 16.99], [4.616, 8.017, 24.34], [9.827, 10.469, 21.174], [2.864, 9.31, 24.709], [8.114, 2.767, 24.336], [8.205, 3.831, 20.487], [8.079, 10.487, 19.237], [8.114, 4.025, 22.754], [6.369, 1.616, 24.765], [8.113, 8.018, 24.341], [9.863, 4.061, 24.712], [6.366, 0.18, 23.24], [2.861, 4.636, 21.066], [0.543, 8.082, 15.327], [3.134, 6.08, 18.519], [8.079, 9.11, 20.684], [2.517, 2.87, 16.502], [1.114, 2.769, 24.345], [2.871, 10.279, 21.14], [2.865, 5.431, 23.245], [9.859, 9.31, 24.713], [6.002, 0.703, 17.383], [6.315, 7.992, 21.194], [4.98, 8.495, 13.29], [1.211, 5.434, 19.096], [4.351, 0.218, 15.136], [0.201, 6.107, 13.676], [9.883, 5.276, 21.013], [6.816, 1.076, 14.922], [9.933, 4.78, 15.896], [6.551, 2.709, 20.581], [4.431, 4.637, 18.859], [4.929, 9.719, 19.061], [3.274, 4.138, 15.22], [3.937, 4.719, 13.41], [5.038, 1.66, 13.146], [2.788, 10.5, 17.54], [2.148, 7.996, 13.226], [6.404, 6.728, 19.984], [7.034, 10.372, 16.182], [8.846, 3.756, 17.139], [1.497, 8.839, 16.779], [7.896, 7.392, 19.305], [2.014, 0.758, 11.888], [3.355, 9.444, 13.61], [8.724, 5.005, 18.703], [4.787, 2.938, 15.358], [9.831, 0.792, 15.455], [0.842, 0.134, 16.067]]}, "structure_after_r2SCAN": {"cell_angstrom": [10.5, 10.5, 30.0], "elements": "O O O O O O O O O O Si O O Si O Si O Si Si Si O O Si O Si Si O O O O O O O O O Si Si Si Si O O O O Si Si Si Si O O O O O O Si O Si Si Si O Si Si O O O Si O O O O O O O O O Hf O O Hf O O O O Hf Hf O Hf Hf O O O O O O O Hf Hf Hf O O O Hf O O O O Hf O O O O O Hf Hf O O O O Hf O O O Hf Hf O O Hf Hf O O O Hf O Hf O O Hf Hf O Hf O Hf O O O O O O O O O O O O O Nb O O O O Ge Ge Nb Nb O Ge Nb O O Ge O", "tags": "11111101011001100110110011000111111010000000110010101101010001010100000021221212222211112112111112211221111222121222221121212211222221111121221111111111111111111111111111", "positions_angstrom": [[1.914, 2.503, 11.598], [6.043, 6.052, 12.55], [8.993, 9.55, 10.8], [0.948, 0.096, 10.636], [9.545, 3.567, 13.452], [1.548, 3.952, 14.278], [4.453, 9.65, 6.993], [9.568, 0.94, 13.53], [8.537, 1.467, 6.545], [9.031, 6.791, 11.091], [4.918, 4.971, 12.031], [7.376, 3.233, 5.232], [0.946, 4.693, 7.234], [0.713, 3.065, 10.611], [5.867, 0.652, 10.997], [6.876, 3.673, 9.155], [5.668, 2.308, 6.757], [6.018, 2.032, 11.903], [5.185, 1.385, 14.597], [7.638, 4.477, 6.273], [7.771, 4.562, 10.231], [7.036, 2.105, 9.483], [7.037, 1.801, 6.017], [3.736, 7.984, 9.052], [9.126, 2.243, 12.618], [10.145, 10.168, 9.809], [4.227, 7.091, 6.646], [0.634, 2.072, 6.825], [2.06, 8.692, 7.127], [4.87, 6.625, 18.958], [0.033, 4.556, 10.758], [4.234, 5.779, 10.746], [7.546, 2.191, 12.39], [9.903, 2.193, 11.185], [9.986, 8.432, 12.972], [10.15, 5.696, 7.257], [0.535, 7.506, 13.773], [1.544, 3.213, 7.563], [5.978, 0.838, 9.404], [6.539, 0.26, 5.64], [0.088, 8.867, 8.959], [5.784, 6.479, 8.622], [7.687, 3.846, 7.771], [4.573, 2.698, 7.883], [6.02, 7.67, 12.322], [4.802, 7.006, 9.806], [0.469, 8.68, 7.377], [9.09, 5.178, 6.132], [5.686, 7.955, 10.764], [5.279, 3.87, 8.797], [7.468, 8.314, 12.596], [10.352, 9.984, 6.601], [10.098, 1.874, 16.29], [8.877, 8.257, 11.799], [9.738, 0.863, 8.732], [0.044, 4.526, 14.297], [5.798, 6.813, 7.015], [9.194, 5.399, 10.267], [4.536, 1.378, 8.839], [9.944, 0.983, 7.131], [3.575, 8.362, 7.463], [7.42, 3.279, 15.98], [6.461, 5.6, 6.186], [3.413, 10.16, 11.758], [6.073, 9.755, 6.856], [5.538, 3.552, 11.46], [9.519, 5.755, 8.751], [6.605, 8.215, 6.704], [3.15, 3.108, 7.222], [6.627, 10.364, 8.272], [1.504, 2.949, 9.151], [10.481, 7.232, 6.86], [4.574, 0.68, 22.641], [1.828, 0.278, 13.517], [1.072, 7.401, 24.031], [1.07, 8.655, 22.448], [9.754, 2.097, 20.692], [6.321, 4.816, 22.93], [9.9, 7.407, 20.455], [1.074, 5.93, 22.643], [6.32, 3.442, 24.401], [8.068, 8.657, 22.448], [9.822, 4.818, 22.931], [4.574, 2.149, 24.032], [8.726, 9.938, 15.955], [0.982, 3.417, 20.307], [9.746, 0.635, 19.246], [3.052, 7.758, 17.586], [8.072, 5.932, 22.64], [0.977, 1.963, 18.89], [3.247, 5.394, 16.29], [1.075, 3.404, 22.451], [6.338, 9.887, 20.861], [2.599, 7.129, 20.108], [1.132, 8.575, 20.226], [1.638, 1.328, 17.109], [5.986, 0.503, 19.184], [2.824, 1.002, 24.458], [2.822, 3.443, 24.409], [0.631, 9.767, 18.529], [9.906, 6.027, 19.027], [9.817, 1.003, 24.458], [2.824, 6.253, 24.458], [8.488, 2.067, 18.447], [6.456, 4.686, 20.546], [4.332, 8.261, 20.38], [2.904, 8.611, 15.409], [6.321, 8.693, 24.406], [8.072, 0.685, 22.632], [4.572, 5.932, 22.639], [0.602, 7.308, 18.052], [9.82, -0.433, 22.931], [4.613, 3.201, 20.213], [6.321, 6.251, 24.458], [9.822, 6.253, 24.457], [4.578, 8.656, 22.446], [4.569, 3.404, 22.45], [2.822, -0.433, 22.931], [6.162, 8.601, 15.927], [4.24, 1.471, 19.48], [1.071, 0.68, 22.648], [4.404, 9.209, 16.752], [4.574, 7.401, 24.03], [9.853, 9.869, 20.831], [2.822, 8.694, 24.4], [8.072, 2.151, 24.027], [8.191, 3.262, 20.176], [8.044, 10.0, 18.977], [8.072, 3.409, 22.445], [6.326, 1.0, 24.455], [8.071, 7.402, 24.032], [9.82, 3.445, 24.402], [6.324, -0.436, 22.93], [2.808, 4.086, 20.835], [0.467, 7.784, 15.391], [3.027, 5.752, 18.322], [8.04, 8.573, 20.38], [2.494, 2.792, 16.347], [1.072, 2.153, 24.035], [2.792, 9.625, 20.804], [2.823, 4.815, 22.935], [9.817, 8.694, 24.403], [6.009, 0.401, 17.164], [6.289, 7.414, 20.892], [4.864, 8.379, 13.214], [1.143, 4.851, 18.85], [4.264, 0.079, 14.969], [0.083, 5.973, 13.594], [9.836, 4.681, 20.724], [6.731, 0.847, 14.692], [9.97, 4.604, 15.836], [6.522, 2.198, 20.27], [4.227, 4.214, 18.61], [4.914, 9.27, 18.795], [3.296, 4.028, 15.06], [3.99, 4.674, 13.333], [4.942, 1.687, 13.044], [2.828, 10.319, 17.36], [1.992, 7.891, 13.163], [6.403, 6.198, 19.632], [6.999, 10.109, 15.895], [8.859, 3.379, 16.86], [1.452, 8.6, 16.798], [7.883, 6.924, 18.985], [2.022, 0.746, 11.831], [3.234, 9.319, 13.529], [8.569, 4.534, 18.466], [4.773, 2.783, 15.298], [9.864, 0.493, 15.157], [0.839, -0.171, 15.838]]}, "run_times": ["melt and quench of 2 cells with the learned potential PET-MAD, 64 runs (170 atoms): 2,487 to 5,472 s each on 4 vCPUs (AMD EPYC, Intel Xeon).", "r²SCAN relaxation, 128 runs (170 atoms): 121 to 1,749 s each on 16 vCPUs (AMD EPYC, Intel Xeon).", "HSE06 single point, 4 runs (170 atoms): 461 to 986 s each on 16 vCPUs (AMD EPYC, Intel Xeon)."]}